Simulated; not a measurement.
{"formula": "Cs2N2S", "space_group": "C2/c", "property": "relaxed structure and formation energy", "method": {"name": "r²SCAN+rVV10", "program": "dft"}, "notes": ["A learned potential took the relaxation's first steps, and DFT finished it. No distortion of lower symmetry was looked for, except any that an order of spins or orbitals brings, so the crystal may be unstable against one.", "The hull is built from a list of measured and predicted phases of these elements, in the same method. Most of those were relaxed by a learned potential and then loosely by DFT, which in a few left the potential's cell as it was.", "The formation energy is relative to bcc Cs, N₂ molecules and orthorhombic S₈.", "Our list of phases has no other structure of this formula, so none was compared.", "The gap in r²SCAN+rVV10 is typically 20 to 30% too narrow, by our tests."], "structure": {"cell": {"a": 10.032, "b": 5.949, "c": 10.022, "beta": 110.36}, "sites": [["Cs", "8f", 0.1232, 0.2321, 0.1275], ["N", "8f", 0.2319, 0.327, 0.5193], ["S", "4e", 0, 0.7312, 0.25]], "relaxed_in": "r²SCAN+rVV10", "before_relaxation": {"source": "a calculated one from the Alexandria database", "space_group": "C2/c", "cell": {"a": 10.322, "b": 6.106, "c": 10.297, "beta": 110.44}, "sites": [["Cs", "8f", 0.1243, 0.2388, 0.1258], ["N", "8f", 0.2318, 0.3261, 0.5193], ["S", "4e", 0, 0.7381, 0.25]]}}, "values": {"formation_energy_eV_per_atom": -0.8, "energy_above_hull_meV_per_atom": 0, "cohesive_energy_eV_per_atom": 3.65, "band_gap_eV": 1.35, "gap_is_direct": false, "least_direct_gap_eV": 1.51, "density_g_per_cm3": 3.86, "volume_Å3_per_atom": 28.04, "magnetic_order": "none", "dimensions_of_bonding": 3, "is_polar": false, "nearest_neighbours_Å": {"N–N": 1.1, "Cs–N": 3.17, "Cs–S": 3.54}, "neighbours": {"Cs": "4 N (1 at 3.17, 1 at 3.34 and 2 at 3.40 Å) and 4 S at 3.54 to 3.60 Å [3 more N at 3.71 to 3.78 Å]", "N": "1 N at 1.10 Å and 4 Cs (1 at 3.17, 1 at 3.34 and 2 at 3.40 Å)", "S": "8 Cs at 3.54 to 3.60 Å"}, "shortest_distances_of_other_pairs_Å": {"Cs–Cs": 3.99}, "lowest_mixture_of_other_formulas": [{"formula": "Cs2S", "space_group": "Pnma", "share_of_atoms": 0.6, "formation_energy_eV_per_atom": -1.279, "structure_is_from": "the Materials Project"}, {"formula": "N2", "space_group": "P4_2/mnm", "share_of_atoms": 0.4, "formation_energy_eV_per_atom": -0.047, "structure_is_from": "the Materials Project"}], "energy_above_that_mixture_meV_per_atom": -14}, "notes_on_the_results": {"notes": ["No moments survive from a start with parallel spins.", "The band gap is indirect, from the zone-boundary point k = (0.5, 0.5, −0.5) to Γ. The least direct gap lies at Γ. Here k is in the reciprocal axes of the conventional cell."], "on_the_method": {"known_error": "On compounds with a large volume per atom in our tests, it missed measured formation enthalpies by 0.06 eV per atom and volumes by 1.7% on average. Its competing phases and elements may have used any of our builds. Put on one zero, their energies agreed within 0.13 meV per atom in nine of ten, but about one magnetic run in fifty ended in another state."}}, "run_times": {"relaxation_and_ground_state": ["The learned potential PET-MAD, first guess at the structure, which DFT may not use (10 atoms): 33 s on 4 vCPUs (Intel Xeon).", "r²SCAN+rVV10 single point (10 atoms, 32 k-points, spin-polarised): 17 s on 4 vCPUs (Intel Xeon).", "r²SCAN+rVV10 single point (10 atoms, 160 k-points): 12 s on 16 vCPUs (Intel Xeon).", "r²SCAN+rVV10 relaxation (10 atoms, 32 k-points, 5 steps): 9 s on 16 vCPUs (Intel Xeon).", "r²SCAN+rVV10 single point with band energies (10 atoms, 32 k-points, bands at 80 k-points): 16 s on 16 vCPUs (Intel Xeon).", "r²SCAN+rVV10 single point with band energies (10 atoms, 32 k-points, bands at 20 k-points): 17 s on 4 vCPUs (Intel Xeon).", "Together these used 14 vCPU-minutes."]}}